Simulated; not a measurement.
{"formula": "C4H10N2O10Zn", "space_group": "C2/c", "property": "surface energy and band edges", "of": {"face": "(0 0 1)", "terminations": ["2 O, with O at 0.20 Å, N at 0.71 Å and Zn at 0.94 Å beneath it as cut", "H, with O at 0.43 Å and H at 1.15 Å beneath it as cut"]}, "method": {"name": "r²SCAN+rVV10 on a slab, with HSE06 for the band edges that are marked so", "program": "dft", "known_error": "In our tests on ten faces, ionisation energies were on average 0.4 eV off in HSE06 and 0.8 in r²SCAN, and up to 1.1 and 1.7 too low (MgO), and seven faces' affinities 0.3 and 0.4 eV off on average, and up to 0.9 and 1.2; the surface energy is untested."}, "notes": ["The band edges are the crystal's own, and leave out the face's states in the gap, which either side may hold.", "Layers, chains or molecules can stay where the learned potential left them, with forces under the limit, so the outer atoms' moves are unsure.", "The cut isn't flat, but goes round some atoms.", "The cut breaks 4.2 Zn–O (2.10 Å) bonds per nm², besides 4.2 H···O (1.72 to 1.74 Å) hydrogen bonds, for the two new faces together.", "The slab's two sides differ, so its energy and stress are their means, and any pair of numbers is in the order of the terminations.", "The slab is bare and stoichiometric. A learned potential (PET-OMat) chose its cut and starting positions, from which r²SCAN+rVV10 relaxed it, with its middle held. A reconstruction may have been missed.", "The remaining notes are on the crystal's structure and ground state.", "The gap in r²SCAN+rVV10 is typically 20 to 30% too narrow, by our tests."], "caution": "Some of these results are doubtful; see the notes after them.", "structure": {"cell": {"a": 13.507, "b": 7.086, "c": 9.852, "beta": 91.21}, "sites": [["N", "8f", 0.1539, 0.0829, 0.2736], ["H", "8f", 0.0295, 0.3759, 0.1209], ["H", "8f", 0.0617, 0.172, 0.4865], ["H", "8f", 0.1621, 0.2599, 0.9862], ["H", "8f", 0.174, 0.3561, 0.7622], ["H", "8f", 0.1711, 0.5117, 0.9788], ["Zn", "4e", 0, 0.8125, 0.25], ["C", "8f", 0.0238, 0.4031, 0.0116], ["C", "8f", 0.1259, 0.3893, 0.9512], ["O", "8f", 0.0392, 0.2658, 0.5526], ["O", "8f", 0.0807, 0.0311, 0.3474], ["O", "8f", 0.1107, 0.3827, 0.8062], ["O", "8f", 0.1574, 0.0241, 0.1563], ["O", "8f", 0.2176, 0.1885, 0.3252]], "relaxed_in": "r²SCAN+rVV10", "starting_structure": "a measured one from the Crystallography Open Database", "slab": {"atoms": 162, "thickness_A": 29.5, "surface_cell": {"a": 7.09, "b": 7.63, "gamma": 117.7}}}, "values": {"mean_surface_energy_J_per_m2": 0.35, "ionisation_energy_eV": [7.95, 7.17], "electron_affinity_eV": [3.98, 3.2], "ionisation_energy_hse06_eV": [8.93, 8.16], "electron_affinity_hse06_eV": [3.47, 2.7], "filled_surface_states_above_valence_top_eV": 0.5, "mean_tensile_surface_stress_averaged_over_directions_N_per_m": 0.2, "outer_atoms_move_out_from_slab_middle_A": [{"O": {"least": -0.65, "greatest": 0.03}}, {"H": -0.09}]}, "ground_state": {"method": "r²SCAN+rVV10", "program": "dft", "energy_above_hull_meV_per_atom": 477, "magnetic_order": "none"}, "notes_on_the_results": {"notes": ["Relaxing moves O atoms by up to 1.3 Å, so the values are of a face that has rearranged, and may no longer end as it was cut."]}, "run_times": {"this_property": ["The learned potential PET-OMat, first guess at the structure, which DFT may not use (54 atoms): 20 s on 4 vCPUs (AMD EPYC).", "The learned potential PET-OMat, screening and relaxations of candidate slabs, 4 runs: from 3.0 min (at most 128 atoms, 1 face) to 14 min (at most 200 atoms, 5 faces) on 16 vCPUs (AMD EPYC), summing to 33 min.", "r²SCAN+rVV10 relaxation in a fixed cell, 5 runs (cell with vacuum): from 63 s (108 atoms, 6 k-points, 14 steps) to 3.0 min (162 atoms, 9 k-points, 10 steps) on 16 vCPUs (Intel Xeon), summing to 7.9 min.", "r²SCAN+rVV10 single point, 11 runs: from 9 s (54 atoms, 3×3×3 k-mesh) to 66 s (162 atoms, 9 k-points, cell with vacuum) on 16 vCPUs, summing to 4.1 min.", "r²SCAN+rVV10 single point with band energies, 4 runs: from 8 s (54 atoms, 18 k-points, bands at 1 k-point) to 2.0 min (162 atoms, 9 k-points, bands at 20 k-points, cell with vacuum) on 16 vCPUs (Intel Xeon), summing to 3.5 min.", "HSE06 single point with band energies (54 atoms, 18 k-points, bands at 2 k-points): 47 s on 16 vCPUs (Intel Xeon).", "HSE06 single point, 2 runs (108 atoms, 4 k-points, cell with vacuum): 81 to 89 s each on 16 vCPUs (Intel Xeon).", "Together these used 14 vCPU-hours.", "These runs were for 3 cuts of its faces together."]}}